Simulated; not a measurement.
{"formula": "BiSe", "space_group": "P-3m1", "property": "shifts of the vibrations at Γ with pressure", "method": {"name": "harmonic modes at Γ, from force constants by displacements in r²SCAN+rVV10, in cells with 2% less and more volume, with the shape and atoms relaxed", "program": "The DFT code, with our own scripts for the modes and their slopes", "known_error": "In our only test on a metal, Sb, the slope was nearly twice the measured one, while in 14 insulators without moments, half of 62 measured slopes, all under 10 cm⁻¹ per GPa, were met within 0.4."}, "notes": ["A Grüneisen parameter is −d ln ν/d ln V, and a slope is that times the frequency over the bulk modulus, both at zero pressure and 0 K.", "Under 50 cm⁻¹ neither a Grüneisen parameter nor a slope counts as a value, since a small error in the forces can change them much.", "In our tests, two codes' Grüneisen parameters differed by up to 0.15 for lines above 170 cm⁻¹, and mostly by up to 0.4 for those from 90 to 150, and none under 90 was compared. For a line near 90 cm⁻¹ that pressure softens fast, they were −5.9 and −4.4.", "The k-points can move a metal's low modes far: in our tests a denser mesh raised one by half in one metal, and made a large imaginary one real in another.", "The vibrations are calculated without spin–orbit coupling, which can shift them with such heavy atoms."], "caution": "Some of these results are doubtful; see the notes after them.", "values": {"highest_mode_slope_cm-1_per_GPa": 2.2, "highest_mode_gruneisen_parameter": 0.41, "least_gruneisen_parameter_of_modes_from_50_cm-1": 0.1, "modes": [{"frequency_cm-1": 16, "symmetry": "Eg", "allowed_in": "Raman", "gruneisen_parameter": null, "slope_cm-1_per_GPa": null, "kinetic_energy_and_motion": "Bi 73%, Se 27%"}, {"frequency_cm-1": 21, "symmetry": "Eu", "allowed_in": "infrared", "gruneisen_parameter": null, "slope_cm-1_per_GPa": null, "kinetic_energy_and_motion": "Bi 95%"}, {"frequency_cm-1": 24, "symmetry": "A1g", "allowed_in": "Raman", "gruneisen_parameter": null, "slope_cm-1_per_GPa": null, "kinetic_energy_and_motion": "Bi 65%, Se 35%"}, {"frequency_cm-1": 28, "symmetry": "A2u", "allowed_in": "infrared", "gruneisen_parameter": null, "slope_cm-1_per_GPa": null, "kinetic_energy_and_motion": "Bi 91%"}, {"frequency_cm-1": 39, "symmetry": "Eu", "allowed_in": "infrared", "gruneisen_parameter": null, "slope_cm-1_per_GPa": null, "kinetic_energy_and_motion": "Bi 84%, Se 16%"}, {"frequency_cm-1": 40, "symmetry": "Eg", "allowed_in": "Raman", "gruneisen_parameter": null, "slope_cm-1_per_GPa": null, "kinetic_energy_and_motion": "Bi 84%, Se 16%"}, {"frequency_cm-1": 67, "symmetry": "A2u", "allowed_in": "infrared", "gruneisen_parameter": 1.1, "slope_cm-1_per_GPa": 2.4, "kinetic_energy_and_motion": "Bi 68%, Se 32%"}, {"frequency_cm-1": 70, "symmetry": "A1g", "allowed_in": "Raman", "gruneisen_parameter": 1.5, "slope_cm-1_per_GPa": 3.2, "kinetic_energy_and_motion": "Bi 68%, Se 32%"}, {"frequency_cm-1": 78, "symmetry": "Eu", "allowed_in": "infrared", "gruneisen_parameter": 2.4, "slope_cm-1_per_GPa": 5.9, "kinetic_energy_and_motion": "Se 70%, Bi 30%; stretches Bi–Se"}, {"frequency_cm-1": 86, "symmetry": "Eg", "allowed_in": "Raman", "gruneisen_parameter": 3.2, "slope_cm-1_per_GPa": 8.5, "kinetic_energy_and_motion": "Se 76%, Bi 24%; stretches Bi–Se"}, {"frequency_cm-1": 104, "symmetry": "Eg", "allowed_in": "Raman", "gruneisen_parameter": 0.3, "slope_cm-1_per_GPa": 0.9, "kinetic_energy_and_motion": "Bi 100%; stretches Bi–Bi"}, {"frequency_cm-1": 129, "symmetry": "Eu", "allowed_in": "infrared", "gruneisen_parameter": 0.6, "slope_cm-1_per_GPa": 2.6, "kinetic_energy_and_motion": "Se 83%, Bi 17%; stretches Bi–Se"}, {"frequency_cm-1": 130, "symmetry": "A1g", "allowed_in": "Raman", "gruneisen_parameter": 0.1, "slope_cm-1_per_GPa": 0.4, "kinetic_energy_and_motion": "Bi 98%; stretches Bi–Bi"}, {"frequency_cm-1": 131, "symmetry": "Eg", "allowed_in": "Raman", "gruneisen_parameter": 0.8, "slope_cm-1_per_GPa": 3.1, "kinetic_energy_and_motion": "Se 86%; stretches Bi–Se"}, {"frequency_cm-1": 135, "symmetry": "Eu", "allowed_in": "infrared", "gruneisen_parameter": 0.5, "slope_cm-1_per_GPa": 2.3, "kinetic_energy_and_motion": "Se 97%; stretches Bi–Se"}, {"frequency_cm-1": 138, "symmetry": "Eg", "allowed_in": "Raman", "gruneisen_parameter": 0.9, "slope_cm-1_per_GPa": 4.1, "kinetic_energy_and_motion": "Se 94%; stretches Bi–Se"}, {"frequency_cm-1": 147, "symmetry": "A2u", "allowed_in": "infrared", "gruneisen_parameter": 0.2, "slope_cm-1_per_GPa": 1.0, "kinetic_energy_and_motion": "Se 88%; stretches Bi–Se"}, {"frequency_cm-1": 155, "symmetry": "A1g", "allowed_in": "Raman", "gruneisen_parameter": 0.6, "slope_cm-1_per_GPa": 2.7, "kinetic_energy_and_motion": "Se 99%; stretches Bi–Se"}, {"frequency_cm-1": 161, "symmetry": "A2u", "allowed_in": "infrared", "gruneisen_parameter": 0.3, "slope_cm-1_per_GPa": 1.4, "kinetic_energy_and_motion": "Se 76%, Bi 24%; stretches Bi–Se"}, {"frequency_cm-1": 170, "symmetry": "A1g", "allowed_in": "Raman", "gruneisen_parameter": 0.49, "slope_cm-1_per_GPa": 2.6, "kinetic_energy_and_motion": "Se 63%, Bi 37%; stretches Bi–Se"}, {"frequency_cm-1": 174, "symmetry": "A2u", "allowed_in": "infrared", "gruneisen_parameter": 0.34, "slope_cm-1_per_GPa": 1.9, "kinetic_energy_and_motion": "Se 67%, Bi 33%; stretches Bi–Se"}, {"frequency_cm-1": 175, "symmetry": "A1g", "allowed_in": "Raman", "gruneisen_parameter": 0.41, "slope_cm-1_per_GPa": 2.2, "kinetic_energy_and_motion": "Se 68%, Bi 32%; stretches Bi–Se"}], "bulk_modulus_GPa": 32, "percent_change_of_axes_for_1_percent_of_volume": {"a": 0.13, "c": 0.74}}, "structure": {"cell": {"a": 4.211, "c": 23.486}, "sites": [["Bi", "2c", 0, 0, 0.1227], ["Bi", "2d", "1/3", "2/3", 0.2838], ["Bi", "2d", "1/3", "2/3", 0.5375], ["Se", "2c", 0, 0, 0.3495], ["Se", "2d", "1/3", "2/3", 0.0585], ["Se", "2d", "1/3", "2/3", 0.7958]], "relaxed_in": "r²SCAN+rVV10", "starting_structure": "a calculated one from the Materials Project"}, "ground_state": {"method": "r²SCAN+rVV10", "program": "dft", "energy_above_hull_meV_per_atom": 5, "magnetic_order": "none"}, "notes_on_the_results": {"notes": ["If it's really a metal, free electrons largely hide the infrared lines.", "The lowest frequency is too near zero to tell whether the crystal would distort, since for such a vibration a real one under 20 cm⁻¹ can't be told from an imaginary one.", "A separate calculation of its harmonic spectrum, by frozen waves, found no imaginary mode at its own wavevectors.", "The remaining notes are on the crystal's structure and ground state.", "Learned potentials relaxed some other structures of this formula and put them higher, and DFT didn't calculate them, so one may still be lower.", "The ground state's bands, in r²SCAN+rVV10, touch or overlap only slightly, and that functional can close a real gap."]}, "run_times": {"this_property": ["r²SCAN+rVV10 relaxation in a fixed cell, 7 runs (12 atoms, 288 k-points): from 17 s (2 steps) to 41 s (6 steps) on 16 vCPUs (AMD EPYC), summing to 3.0 min.", "r²SCAN+rVV10 finite-difference Γ-point phonons with their ground state, 3 runs (12 atoms, 288 k-points): 9.2 to 13 min each on 16 vCPUs (AMD EPYC), summing to 33 min.", "Together these used 9.6 vCPU-hours."]}}